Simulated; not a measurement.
{"formula": "CaGa2P2", "space_group": "P6_3/mmc", "property": "point defect", "of": {"defect": "O on P's site"}, "method": {"name": "HSE06 supercell at one k-point, with the atoms held where r²SCAN left them after a search in PBEsol, and corrected for its size", "program": "VASP 6.6.1, with our DFT code for the band gap and the permittivities, and pydefect 0.10.1 for the correction", "known_error": "Twenty donors' levels were 0.13 eV from measured ones on average, but the eight deeper than 0.1 eV were 0.3 off and the worst 1.2."}, "notes": ["Charges from +1 to −3 were calculated, in a supercell of 70 atoms whose images lie 10.2 Å apart. There, at one mean-value k-point, away from Γ, VASP relaxed 22 defect structures with PBEsol, and then, with r²SCAN, the best at each charge that the defect held. A relaxation stops, often at its first step in the second functional, once it is predicted to gain under 4 meV more in the first or 8 meV in the second, and that gain is counted. One that runs out of steps may have up to 50 meV left. The size correction (after Kumagai and Oba) uses a static permittivity of 15.1 to 18.1 by axis.", "Only the nearest neighbours are listed, so longer bonds may be left out."], "caution": "The crystal's structure or ground state is in some doubt; see the notes after the results.", "structure": {"cell": {"a": 3.84, "c": 16.398}, "sites": [["Ca", "2a", 0, 0, 0], ["Ga", "4f", "1/3", "2/3", 0.1754], ["P", "4f", "1/3", "2/3", 0.6155]], "relaxed_in": "r²SCAN", "starting_structure": "a calculated one from the Materials Project"}, "values": {"host_band_gap_eV": 0.76}, "ground_state": {"method": "r²SCAN", "program": "our DFT code", "energy_above_hull_meV_per_atom": 0, "magnetic_order": "none"}, "notes_on_the_results": {"notes": ["VASP then ran HSE06 on four of the defect's structures and on the perfect cell, with the atoms held. Those are the states that were stable in r²SCAN or might become so, and the hybrid hasn't tested any other charge. The valence-band top is the perfect cell's highest level, moved by r²SCAN's step from its k-point to the true top, and the gap of 0.8 eV is HSE06's by our DFT code.", "As the Fermi level rises through the gap, the defect's charge seems to go from 0 to −1, then −3. (0/−1) is shallow: no deeper state of its hole was found, and a hydrogen-like model with a calculated band mass of 0.19 free-electron masses binds it by roughly 0.01 eV. (−1/−3) isn't settled: at a charge of −2, its hole might trap itself in so polar a crystal, and no distortion that would trap it was calculated. Whatever that state's energy, the charges −1 and −3 cross 0.45 eV above the valence-band top and 0.31 eV below the conduction-band bottom. The charge of −1 may not be stable at all, since the state at a charge of −2 may lie lower. No positive state was found to be stable in the gap (though the crossing (+1/−1) lies only 0.02 eV inside the valence band).", "Counting from the valence-band top, the study from r²SCAN's energies, in the same gap, has (0/−1) shallow, about 0.01 eV from the valence-band top by a hydrogen-like model; (−1/−3) unsettled at 0.32 eV.", "At a charge of −1, it has 1 Ga at 1.94 Å and 3 Ca at 2.22 to 2.98 Å, where P had 3 Ga at 2.43 Å and 3 Ca at 2.92 Å (of which 2 Ga are now 2.98 Å away), and lies 1.0 Å off the site. At a charge of −3, it has 1 Ga at 1.99 Å and 3 Ca at 2.16 to 2.25 Å, where P had 3 Ga at 2.43 Å and 3 Ca at 2.92 Å (of which 2 Ga are now 3.32 Å away), and lies 1.2 Å off the site, and one Ga atom has moved 1.9 Å towards the defect's site.", "The remaining notes are on the crystal's structure and ground state.", "In r²SCAN, a gap as narrow as this crystal's is often half the real one, or less."]}, "run_times": {"this_property": ["Our DFT code, r²SCAN single point (10 atoms, 72 k-points): 7 s on 4 vCPUs (Intel Xeon Platinum 8488C).", "Our DFT code, HSE06 single point with band energies (10 atoms, 98 k-points, bands at 1 k-point): 38 s on 16 vCPUs (Intel Xeon).", "Our DFT code, r²SCAN single point with band energies (10 atoms, 128 k-points, bands at 4 k-points): 11 s on 4 vCPUs (Intel Xeon Platinum 8259CL).", "Our DFT code, r²SCAN DFPT Γ-point phonons, permittivity and Born charges with their ground state (10 atoms, 128 k-points, 784-point k-mesh for the density and further k-points of its own for the field's response): 45 s on 16 vCPUs (AMD EPYC).", "pydefect, finite-size charge corrections, 40 runs: 2 to 6 s each on 4 vCPUs, summing to 1.8 min.", "Its runs, timed or not, include those on the perfect crystal, and the semilocal search for the defect's structures."]}}